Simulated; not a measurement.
{"formula": "YMnRh2", "space_group": "Fm-3m", "property": "Bader charges", "method": {"name": "r²SCAN, with Bader's analysis of the density", "program": "our DFT code", "known_error": "In our tests on over 100 crystals, our DFT code's and VASP's mean charges of an element differed by 0.01 e in the median, and by about 0.3 e at most, in perchlorates, where our DFT code's match a calculation with all the electrons."}, "notes": ["A Bader charge is not an oxidation state: in a salt it's usually smaller, and in an alloy it also counts how the atoms share the space.", "Our own script averages the atoms' charges, and gives any maximum of the density on a bond between two like atoms of a non-metal or metalloid to those atoms.", "Electrons between the atoms, as in an electride, count as an atom's unless the density has a maximum there.", "The remaining notes are on the crystal's structure and ground state.", "r²SCAN can give a metal moments that are too large, or that the real one lacks, and can choose the wrong order."], "structure": {"cell": {"a": 6.47}, "sites": [["Y", "4a", 0, 0, 0], ["Mn", "4b", 0.5, 0.5, 0.5], ["Rh", "8c", 0.25, 0.25, 0.25]], "relaxed_in": "r²SCAN", "starting_structure": "a calculated one from the Alexandria database"}, "values": {"mean_charges_e": {"Y": 1.62, "Mn": 0.65, "Rh": -1.13}, "mean_basin_volumes_Å3": {"Y": 13.1, "Mn": 12.8, "Rh": 20.9}}, "ground_state": {"method": "r²SCAN", "program": "our DFT code", "energy_above_hull_meV_per_atom": 31, "magnetic_order": "ferromagnetic"}, "run_times": {"this_property": ["Our DFT code, r²SCAN single point with Bader charges (4 atoms, 15×15×15 k-mesh, spin-polarised): 36 s on 4 vCPUs (AMD EPYC)."]}}